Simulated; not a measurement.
{"formula": "Ti6ZnSb", "space_group": "Pm-3", "property": "Bader charges", "method": {"name": "r²SCAN, with Bader's analysis of the density", "program": "our DFT code", "known_error": "In our tests on over 100 crystals, our DFT code's and VASP's mean charges of an element differed by 0.01 e in the median, and by about 0.3 e at most, in perchlorates, where our DFT code's match a calculation with all the electrons."}, "notes": ["A Bader charge is not an oxidation state: in a salt it's usually smaller, and in an alloy it also counts how the atoms share the space.", "Our own script averages the atoms' charges, and gives any maximum of the density on a bond between two like atoms of a non-metal or metalloid to those atoms.", "Electrons between the atoms, as in an electride, count as an atom's unless the density has a maximum there.", "The values leave out spin–orbit coupling.", "The remaining notes are on the crystal's structure and ground state.", "r²SCAN can give a metal moments that are too large, or that the real one lacks, and can choose the wrong order."], "caution": "The crystal's structure or ground state is in some doubt; see the notes after the results.", "structure": {"cell": {"a": 5.142}, "sites": [["Ti", "6f", 0.2437, 0, 0.5], ["Zn", "1a", 0, 0, 0], ["Sb", "1b", 0.5, 0.5, 0.5]], "relaxed_in": "r²SCAN", "starting_structure": "a calculated one from the Open Quantum Materials Database"}, "values": {"mean_charges_e": {"Ti": 0.57, "Zn": -1.59, "Sb": -1.83}, "mean_basin_volumes_Å3": {"Ti": 14.3, "Zn": 22.1, "Sb": 28.1}}, "ground_state": {"method": "r²SCAN", "program": "our DFT code", "energy_above_hull_meV_per_atom": 28, "magnetic_order": "antiferromagnetic", "kind_of_order_is_decided_in_this_method": false}, "notes_on_the_results": {"notes": ["The remaining notes are on the crystal's structure and ground state.", "The magnetic order is undecided, since the lowest states are too close to rank with confidence.", "In its magnetic order, a distortion strains the crystal by up to 0.4%, which is averaged out in the structure that is given."]}, "run_times": {"this_property": ["Our DFT code, r²SCAN single point with Bader charges (16 atoms, 432 k-points, spin-polarised): 76 s on 16 vCPUs (AMD EPYC)."]}}